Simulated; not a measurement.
{"material": "Si₀.₇₁₈₇₅Ge₀.₂₁₈₇₅Sn₀.₀₆₂₅/Si₀.₅Ge₀.₅ on Si₀.₂₅Ge₀.₇₅(001)", "family": "junctions of silicon, germanium and tin", "design": {"substrate": "Si0.25Ge0.75", "face": "001", "first": "Si0.71875Ge0.21875Sn0.0625", "second": "Si0.5Ge0.5"}, "junction": "Si₀.₇₁₈₇₅Ge₀.₂₁₈₇₅Sn₀.₀₆₂₅/Si₀.₅Ge₀.₅ on Si₀.₂₅Ge₀.₇₅(001)", "substrate": "Si0.25Ge0.75", "face": "001", "method": "VASP. Each layer is strained to the substrate's lattice and relaxed in r²SCAN+rVV10. Its band edges are HSE06's, plus the shift that spin–orbit coupling gives the valence edge in r²SCAN. A superlattice of the two, relaxed in r²SCAN, lines them up. An alloy's conduction edge is the centre of its lowest unfolded valley. Its valence edge comes from the centre of its cell's three top levels, split again by the standard three-band formula, with its parents' calculated splitting under this strain and the cell's own strength of spin–orbit coupling.", "check_against_measurements": {"summary": "Against 19 measured junctions on (001), the barrier for holes missed by 0.10 eV on average, which passed narrowly. Most were measured by only one laboratory each, 17 have pure silicon as one side, and only three differ in tin, by up to 10%. The four barriers for electrons all join silicon to alloys with at most 35% germanium, so those in germanium-rich or tin alloys are unchecked, as are junctions of germanium with its tin alloys, the (110) face and the gaps.", "properties": {"barrier for holes": {"bar": "met", "least_change_taken_as_resolved": "0.2 eV"}, "barrier for electrons": {"bar": "missed, with only four measured junctions against the six needed, though those were 0.05 eV off on average", "least_change_taken_as_resolved": "0.2 eV"}}}, "limits": "The atoms are at rest and the interfaces abrupt. Each layer is taken as coherent and uniform, whether or not it could be grown so. This method's gaps are mostly too small, by up to about 0.3 eV in cubic III–V compounds, 0.5 in cubic II–VI ones and 0.9 in ZnO, so it can close a narrow gap that is really open. Against the centre of the top levels in cells of 256 atoms, in r²SCAN without spin–orbit coupling, an alloy's valence edge was mostly within 0.04 eV, but up to 0.12 too low in alloys of very unlike anions, whose highest, partly localised level lay up to 0.18 above it. The small cell also mixes the valleys, so the conduction edge can lie 0.3 eV above the cell's lowest level, and is then uncertain by about 0.1.", "definition": "A barrier is the step in energy that a carrier meets in passing from the first layer into the second, as the mean of the superlattice's two interfaces. For electrons it is the second layer's conduction edge less the first's, and for holes the first layer's valence edge less the second's.", "barriers_eV": {"HSE06": {"electrons": 0.115, "holes": -0.082}, "HSE06 with spin–orbit coupling": {"electrons": 0.115, "holes": -0.082}}, "alignment_as_calculated": "of type II, with electrons in the first layer and holes in the second, whose edges lie 0.71 eV apart, though its smaller barrier is near enough to zero for the method's error to change the type", "first_layer": {"material": "Si0.71875Ge0.21875Sn0.0625", "cell": "one special quasirandom structure of 32 atoms", "unstrained_a_by_Vegards_law_A": 5.548, "mean_strain_in_plane_percent": 0.87, "strain_along_growth_axis_percent": -0.85, "mean_tensile_stress_in_plane_GPa": 1.6, "mean_bond_lengths_A": {"Ge–Ge": 2.461, "Ge–Sn": 2.581, "Si–Ge": 2.403, "Si–Si": 2.377, "Si–Sn": 2.541}, "band_gap_eV": {"HSE06": 0.822, "HSE06 with spin–orbit coupling": 0.793}, "HSE06_valleys_above_conduction_edge_eV": {"Δ": [0.21, 0.21, 0.0], "X": [0.29, 0.31, 0.12], "L": [0.72, 0.7, 0.71, 0.72], "Γ": [1.84]}, "splitting_of_top_two_valence_bands_from_its_parents_under_this_strain_eV": 0.086, "small_cells_own_highest_level_above_the_valence_edge_eV": -0.021, "structure_before_relaxing": {"cell_A": [[7.914, 0.0, 0.0], [0.0, 7.914, 0.0], [0.0, 0.0, 11.007]], "symbols": ["Ge", "Ge", "Si", "Si", "Si", "Si", "Si", "Ge", "Si", "Si", "Si", "Si", "Si", "Ge", "Ge", "Si", "Si", "Si", "Si", "Si", "Si", "Si", "Si", "Ge", "Si", "Ge", "Sn", "Si", "Si", "Si", "Si", "Sn"], "positions_A": [[0.0, 0.0, 0.688], [1.978, 0.0, 2.064], [1.978, 1.978, 3.44], [0.0, 1.978, 4.815], [0.0, 0.0, 6.191], [1.978, 0.0, 7.567], [1.978, 1.978, 8.943], [0.0, 1.978, 10.319], [0.0, 3.957, 0.688], [1.978, 3.957, 2.064], [1.978, 5.935, 3.44], [0.0, 5.935, 4.815], [0.0, 3.957, 6.191], [1.978, 3.957, 7.567], [1.978, 5.935, 8.943], [0.0, 5.935, 10.319], [3.957, 0.0, 0.688], [5.935, 0.0, 2.064], [5.935, 1.978, 3.44], [3.957, 1.978, 4.815], [3.957, 0.0, 6.191], [5.935, 0.0, 7.567], [5.935, 1.978, 8.943], [3.957, 1.978, 10.319], [3.957, 3.957, 0.688], [5.935, 3.957, 2.064], [5.935, 5.935, 3.44], [3.957, 5.935, 4.815], [3.957, 3.957, 6.191], [5.935, 3.957, 7.567], [5.935, 5.935, 8.943], [3.957, 5.935, 10.319]]}, "structure_after_relaxing": {"cell_A": [[7.914, 0.0, 0.0], [0.0, 7.914, 0.0], [0.0, 0.0, 11.002]], "symbols": ["Ge", "Ge", "Si", "Si", "Si", "Si", "Si", "Ge", "Si", "Si", "Si", "Si", "Si", "Ge", "Ge", "Si", "Si", "Si", "Si", "Si", "Si", "Si", "Si", "Ge", "Si", "Ge", "Sn", "Si", "Si", "Si", "Si", "Sn"], "positions_A": [[-0.016, 0.0, 0.666], [1.983, 0.016, 2.13], [1.961, 2.007, 3.494], [-0.003, 1.976, 4.814], [0.02, 0.036, 6.183], [1.961, 0.052, 7.532], [1.979, 1.951, 8.908], [0.015, 2.003, 10.256], [0.037, 3.957, 0.662], [1.96, 3.94, 2.105], [1.982, 5.906, 3.483], [0.109, 5.937, 4.911], [-0.011, 3.923, 6.163], [1.965, 3.899, 7.528], [1.875, 5.961, 8.858], [-0.028, 5.913, 10.299], [3.967, 0.119, 0.769], [5.928, 0.136, 2.032], [5.953, 1.958, 3.484], [3.961, 1.98, 4.82], [3.939, 0.016, 6.21], [5.957, 0.009, 7.526], [5.935, 1.985, 8.885], [3.939, 1.977, 10.282], [3.915, 3.843, 0.763], [5.955, 3.826, 2.009], [5.928, 5.957, 3.464], [3.845, 5.933, 4.922], [3.969, 3.94, 6.191], [5.953, 3.946, 7.518], [6.046, 5.927, 8.831], [3.989, 5.94, 10.335]]}}, "second_layer": {"material": "Si0.5Ge0.5", "cell": "one special quasirandom structure of 32 atoms", "unstrained_a_by_Vegards_law_A": 5.541, "mean_strain_in_plane_percent": 0.99, "strain_along_growth_axis_percent": -0.98, "mean_tensile_stress_in_plane_GPa": 1.8, "mean_bond_lengths_A": {"Ge–Ge": 2.449, "Si–Ge": 2.407, "Si–Si": 2.369}, "band_gap_eV": {"HSE06": 0.855, "HSE06 with spin–orbit coupling": 0.826}, "HSE06_valleys_above_conduction_edge_eV": {"Δ": [0.21, 0.21, 0.0], "X": [0.35, 0.35, 0.14], "L": [0.48, 0.48, 0.48, 0.48], "Γ": [1.44]}, "splitting_of_top_two_valence_bands_from_its_parents_under_this_strain_eV": 0.101, "small_cells_own_highest_level_above_the_valence_edge_eV": -0.004, "structure_before_relaxing": {"cell_A": [[7.914, 0.0, 0.0], [0.0, 7.914, 0.0], [0.0, 0.0, 10.98]], "symbols": ["Ge", "Si", "Ge", "Ge", "Ge", "Ge", "Si", "Ge", "Si", "Si", "Si", "Ge", "Si", "Ge", "Ge", "Ge", "Ge", "Si", "Si", "Si", "Ge", "Ge", "Ge", "Si", "Si", "Si", "Ge", "Si", "Si", "Ge", "Si", "Si"], "positions_A": [[0.0, 0.0, 0.686], [1.978, 0.0, 2.059], [1.978, 1.978, 3.431], [0.0, 1.978, 4.804], [0.0, 0.0, 6.176], [1.978, 0.0, 7.548], [1.978, 1.978, 8.921], [0.0, 1.978, 10.293], [0.0, 3.957, 0.686], [1.978, 3.957, 2.059], [1.978, 5.935, 3.431], [0.0, 5.935, 4.804], [0.0, 3.957, 6.176], [1.978, 3.957, 7.548], [1.978, 5.935, 8.921], [0.0, 5.935, 10.293], [3.957, 0.0, 0.686], [5.935, 0.0, 2.059], [5.935, 1.978, 3.431], [3.957, 1.978, 4.804], [3.957, 0.0, 6.176], [5.935, 0.0, 7.548], [5.935, 1.978, 8.921], [3.957, 1.978, 10.293], [3.957, 3.957, 0.686], [5.935, 3.957, 2.059], [5.935, 5.935, 3.431], [3.957, 5.935, 4.804], [3.957, 3.957, 6.176], [5.935, 3.957, 7.548], [5.935, 5.935, 8.921], [3.957, 5.935, 10.293]]}, "structure_after_relaxing": {"cell_A": [[7.914, 0.0, 0.0], [0.0, 7.914, 0.0], [0.0, 0.0, 10.974]], "symbols": ["Ge", "Si", "Ge", "Ge", "Ge", "Ge", "Si", "Ge", "Si", "Si", "Si", "Ge", "Si", "Ge", "Ge", "Ge", "Ge", "Si", "Si", "Si", "Ge", "Ge", "Ge", "Si", "Si", "Si", "Ge", "Si", "Si", "Ge", "Si", "Si"], "positions_A": [[0.0, 0.0, 0.743], [1.995, -0.028, 2.084], [2.008, 1.993, 3.402], [-0.031, 2.008, 4.78], [0.0, -0.0, 6.177], [1.996, 0.03, 7.574], [2.009, 1.996, 8.943], [0.031, 2.009, 10.312], [0.0, 3.957, 0.738], [1.992, 3.985, 2.031], [2.009, 5.921, 3.402], [0.031, 5.905, 4.78], [0.0, 3.957, 6.172], [1.993, 3.926, 7.515], [2.008, 5.919, 8.943], [-0.031, 5.905, 10.312], [3.957, 0.0, 0.685], [5.919, 0.028, 2.084], [5.905, 1.993, 3.402], [3.985, 2.008, 4.777], [3.957, 0.0, 6.118], [5.918, -0.03, 7.574], [5.906, 1.995, 8.943], [3.929, 2.009, 10.31], [3.957, 3.957, 0.685], [5.922, 3.929, 2.031], [5.906, 5.921, 3.402], [3.929, 5.906, 4.777], [3.957, 3.957, 6.118], [5.921, 3.988, 7.515], [5.905, 5.918, 8.943], [3.985, 5.905, 10.31]]}}, "superlattice_before_relaxing": {"cell_A": [[7.914, 0.0, 0.0], [0.0, 7.914, 0.0], [0.0, 0.0, 32.964]], "symbols": ["Ge", "Ge", "Si", "Si", "Si", "Si", "Si", "Ge", "Si", "Si", "Si", "Si", "Si", "Ge", "Ge", "Si", "Si", "Si", "Si", "Si", "Si", "Si", "Si", "Ge", "Si", "Ge", "Sn", "Si", "Si", "Si", "Si", "Sn", "Ge", "Ge", "Si", "Si", "Si", "Si", "Si", "Si", "Si", "Si", "Si", "Si", "Si", "Ge", "Sn", "Si", "Ge", "Si", "Ge", "Ge", "Ge", "Ge", "Si", "Ge", "Si", "Si", "Si", "Ge", "Si", "Ge", "Ge", "Ge", "Ge", "Si", "Si", "Si", "Ge", "Ge", "Ge", "Si", "Si", "Si", "Ge", "Si", "Si", "Ge", "Si", "Si", "Ge", "Si", "Ge", "Ge", "Si", "Si", "Si", "Ge", "Ge", "Si", "Si", "Si", "Si", "Si", "Ge", "Si"], "positions_A": [[7.898, 0.0, 0.666], [1.983, 0.016, 2.13], [1.961, 2.007, 3.494], [7.91, 1.976, 4.814], [0.02, 0.036, 6.183], [1.961, 0.052, 7.532], [1.979, 1.951, 8.908], [0.015, 2.003, 10.256], [0.037, 3.957, 0.662], [1.96, 3.94, 2.105], [1.982, 5.906, 3.483], [0.109, 5.937, 4.911], [7.903, 3.923, 6.163], [1.965, 3.899, 7.528], [1.875, 5.961, 8.858], [7.886, 5.913, 10.299], [3.967, 0.119, 0.769], [5.928, 0.136, 2.032], [5.953, 1.958, 3.484], [3.961, 1.98, 4.82], [3.939, 0.016, 6.21], [5.957, 0.009, 7.526], [5.935, 1.985, 8.885], [3.939, 1.977, 10.282], [3.915, 3.843, 0.763], [5.955, 3.826, 2.009], [5.928, 5.957, 3.464], [3.845, 5.933, 4.922], [3.969, 3.94, 6.191], [5.953, 3.946, 7.518], [6.046, 5.927, 8.831], [3.989, 5.94, 10.335], [7.898, 0.0, 11.668], [1.983, 0.016, 13.131], [1.961, 2.007, 14.495], [7.91, 1.976, 15.816], [0.037, 3.957, 11.664], [1.96, 3.94, 13.106], [1.982, 5.906, 14.485], [0.109, 5.937, 15.913], [3.967, 0.119, 11.77], [5.928, 0.136, 13.034], [5.953, 1.958, 14.486], [3.961, 1.98, 15.822], [3.915, 3.843, 11.765], [5.955, 3.826, 13.011], [5.928, 5.957, 14.466], [3.845, 5.933, 15.924], [0.0, 0.0, 17.246], [1.995, 7.886, 18.586], [2.008, 1.993, 19.905], [7.883, 2.008, 21.282], [0.0, 0.0, 22.68], [1.996, 0.03, 24.077], [2.009, 1.996, 25.446], [0.031, 2.009, 26.815], [0.0, 3.957, 17.241], [1.992, 3.985, 18.534], [2.009, 5.921, 19.905], [0.031, 5.905, 21.282], [0.0, 3.957, 22.674], [1.993, 3.926, 24.018], [2.008, 5.919, 25.446], [7.883, 5.905, 26.815], [3.957, 0.0, 17.188], [5.919, 0.028, 18.586], [5.905, 1.993, 19.905], [3.985, 2.008, 21.279], [3.957, 0.0, 22.62], [5.918, 7.884, 24.077], [5.906, 1.995, 25.446], [3.929, 2.009, 26.813], [3.957, 3.957, 17.188], [5.922, 3.929, 18.534], [5.906, 5.921, 19.905], [3.929, 5.906, 21.279], [3.957, 3.957, 22.621], [5.921, 3.988, 24.018], [5.905, 5.918, 25.446], [3.985, 5.905, 26.813], [0.0, 0.0, 28.22], [1.995, 7.886, 29.56], [2.008, 1.993, 30.879], [7.883, 2.008, 32.256], [0.0, 3.957, 28.214], [1.992, 3.985, 29.508], [2.009, 5.921, 30.879], [0.031, 5.905, 32.256], [3.957, 0.0, 28.162], [5.919, 0.028, 29.56], [5.905, 1.993, 30.879], [3.985, 2.008, 32.253], [3.957, 3.957, 28.162], [5.922, 3.929, 29.508], [5.906, 5.921, 30.879], [3.929, 5.906, 32.253]]}, "superlattice_after_relaxing": {"cell_A": [[7.914, 0.0, 0.0], [0.0, 7.914, 0.0], [0.0, 0.0, 32.964]], "symbols": ["Ge", "Ge", "Si", "Si", "Si", "Si", "Si", "Ge", "Si", "Si", "Si", "Si", "Si", "Ge", "Ge", "Si", "Si", "Si", "Si", "Si", "Si", "Si", "Si", "Ge", "Si", "Ge", "Sn", "Si", "Si", "Si", "Si", "Sn", "Ge", "Ge", "Si", "Si", "Si", "Si", "Si", "Si", "Si", "Si", "Si", "Si", "Si", "Ge", "Sn", "Si", "Ge", "Si", "Ge", "Ge", "Ge", "Ge", "Si", "Ge", "Si", "Si", "Si", "Ge", "Si", "Ge", "Ge", "Ge", "Ge", "Si", "Si", "Si", "Ge", "Ge", "Ge", "Si", "Si", "Si", "Ge", "Si", "Si", "Ge", "Si", "Si", "Ge", "Si", "Ge", "Ge", "Si", "Si", "Si", "Ge", "Ge", "Si", "Si", "Si", "Si", "Si", "Ge", "Si"], "positions_A": [[7.917, 0.027, 0.703], [2.019, 0.007, 2.116], [1.999, 2.006, 3.471], [7.905, 1.973, 4.751], [0.02, 0.045, 6.152], [1.957, 0.056, 7.513], [1.978, 1.947, 8.896], [0.013, 1.999, 10.243], [0.05, 3.936, 0.718], [1.993, 3.951, 2.1], [1.992, 5.908, 3.481], [0.113, 5.939, 4.897], [7.902, 3.913, 6.131], [1.961, 3.894, 7.511], [1.871, 5.963, 8.842], [7.883, 5.916, 10.284], [3.953, 0.024, 0.656], [5.895, 0.113, 1.986], [5.916, 1.954, 3.429], [3.968, 1.978, 4.82], [3.942, 0.016, 6.205], [5.962, 0.012, 7.508], [5.936, 1.983, 8.87], [3.94, 1.972, 10.27], [3.908, 3.941, 0.672], [5.924, 3.851, 1.982], [5.927, 5.964, 3.459], [3.849, 5.934, 4.921], [3.974, 3.94, 6.184], [5.958, 3.943, 7.502], [6.049, 5.928, 8.812], [3.992, 5.944, 10.324], [7.891, -0.0, 11.662], [1.976, 0.014, 13.127], [1.946, 2.016, 14.479], [7.925, 2.004, 15.848], [0.033, 3.957, 11.641], [1.951, 3.939, 13.081], [1.975, 5.894, 14.469], [0.111, 5.907, 15.904], [3.971, 0.121, 11.774], [5.931, 0.142, 13.05], [5.963, 1.974, 14.501], [3.942, 2.011, 15.791], [3.916, 3.841, 11.75], [5.959, 3.821, 12.994], [5.929, 5.944, 14.46], [3.837, 5.9, 15.898], [0.03, 0.012, 17.231], [1.989, 7.916, 18.62], [2.002, 1.993, 19.957], [7.866, 2.007, 21.301], [-0.006, -0.005, 22.692], [1.996, 0.031, 24.088], [2.009, 1.996, 25.465], [0.031, 2.012, 26.843], [0.019, 3.943, 17.221], [1.986, 3.949, 18.557], [2.008, 5.916, 19.898], [0.03, 5.904, 21.282], [-0.006, 3.959, 22.686], [1.994, 3.924, 24.027], [2.009, 5.918, 25.462], [7.879, 5.902, 26.835], [3.923, 0.022, 17.194], [5.922, 0.019, 18.557], [5.908, 1.99, 19.884], [3.999, 2.007, 21.288], [3.963, -0.003, 22.63], [5.918, 7.88, 24.097], [5.906, 1.997, 25.465], [3.93, 2.009, 26.836], [3.933, 3.932, 17.196], [5.924, 3.935, 18.513], [5.905, 5.921, 19.896], [3.929, 5.904, 21.277], [3.963, 3.957, 22.628], [5.92, 3.991, 24.033], [5.905, 5.916, 25.463], [3.99, 5.905, 26.829], [-0.006, -0.004, 28.244], [1.996, 7.874, 29.57], [2.018, 1.988, 30.857], [7.926, 2.017, 32.25], [-0.002, 3.962, 28.248], [2.0, 4.001, 29.531], [2.015, 5.93, 30.924], [0.03, 5.905, 32.301], [3.964, -0.004, 28.184], [5.918, 0.03, 29.602], [5.9, 1.999, 30.929], [3.945, 1.99, 32.281], [3.96, 3.962, 28.182], [5.915, 3.929, 29.545], [5.9, 5.919, 30.924], [3.93, 5.932, 32.322]]}, "run_times": ["r²SCAN+rVV10 relaxation of a strained layer in VASP, 2 runs (32 atoms): 978 to 1,586 s each on 16 vCPUs (AMD EPYC).", "r²SCAN and HSE06 levels of a strained layer in VASP, 2 runs (32 atoms): 737 to 1,222 s each on 16 vCPUs (AMD EPYC, Intel Xeon).", "r²SCAN levels of a strained layer, without and with spin–orbit coupling, in VASP, 2 runs (32 atoms): 467 to 539 s each on 16 vCPUs (AMD EPYC).", "r²SCAN relaxation of the superlattice in VASP (96 atoms): 1,031 s on 60 vCPUs (Intel Xeon)."]}